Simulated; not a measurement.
{"formula": "Ba2Cu3GaSn4", "space_group": "P-4m2", "property": "relaxed structure and formation energy", "method": {"name": "r²SCAN", "program": "dft", "known_error": "On alloys and other crystals with few anions or none in our tests, it missed measured formation enthalpies by 0.05 eV per atom and volumes by 1.5% on average. Its competing phases and elements may have used any of our builds. Put on one zero, their energies agreed within 0.13 meV per atom in nine of ten, but about one magnetic run in fifty ended in another state."}, "notes": ["A learned potential took the relaxation's first steps, and DFT finished it. No distortion of lower symmetry was looked for, except any that an order of spins or orbitals brings, so the crystal may be unstable against one.", "The values with spin–orbit coupling rest on a further run, with no atom moved. All the others leave it out.", "The hull is built from a list of measured and predicted phases of these elements, in the same method. Most of those were relaxed by a learned potential and then loosely by DFT, which in a few left the potential's cell as it was.", "In our tests the cohesive energies of 22 transition metals missed by 0.4 eV per atom on average, and a compound carries its elements' errors in proportion.", "The states at the Fermi level are averaged over about 0.1 eV.", "A label such as Cu1 counts that element's sites, in the structure's order.", "The formation energy is relative to bcc Ba, fcc Cu, α-Ga and grey Sn.", "Our list of phases has no other structure of this formula, so none was compared.", "r²SCAN puts grey tin, the reference for Sn, about 0.1 eV per atom too far below white tin, the metal (against the real difference in Mehl et al., arXiv:2010.07168). So a metal's formation energy can be about 0.1 eV too high for each Sn atom, as our fit to measured intermetallics also finds, with a wide scatter. That changes its energy above the hull only where elemental Sn is a competing phase."], "values": {"formation_energy_eV_per_atom": -0.394, "energy_above_hull_meV_per_atom": 65, "cohesive_energy_eV_per_atom": 3.56, "band_gap_eV": 0.0, "states_at_fermi_level_per_eV_per_atom": 0.38, "unenhanced_sommerfeld_coefficient_mJ_per_K2_per_mol_of_atoms": 0.9, "density_g_per_cm3": 6.96, "volume_Å3_per_atom": 24.08, "magnetic_order": "none", "formation_energy_with_spin_orbit_eV_per_atom": -0.395, "band_gap_with_spin_orbit_eV": 0.0, "states_at_fermi_level_with_spin_orbit_per_eV_per_atom": 0.38, "dimensions_of_bonding": 3, "is_polar": false, "nearest_neighbours_Å": {"Cu–Sn": 2.67, "Ga–Sn": 2.76, "Ba–Sn": 3.52}, "neighbours": {"Ba": "8 Sn (4 at 3.52 and 4 at 3.67 Å), 6 Cu (4 at 3.58 and 2 at 3.59 Å) and 2 Ga at 3.59 Å [1 more Sn at 4.23 Å]", "Cu1": "4 Sn at 2.76 Å, 4 Ga at 3.28 Å and 4 Ba at 3.59 Å", "Cu2": "5 Sn (1 at 2.67 and 4 at 2.72 Å) and 4 Ba at 3.58 Å", "Ga": "4 Sn at 2.76 Å, 4 Cu at 3.28 Å and 4 Ba at 3.59 Å", "Sn1 and Sn2": "4 Cu at 2.72 Å, 4 Sn at 3.28 Å and 4 Ba at 3.67 Å [distorted cuboctahedron]", "Sn3": "3 Cu (1 at 2.67 and 2 at 2.76 Å), 2 Ga at 2.76 Å and 4 Ba at 3.52 Å"}, "lowest_mixture_of_other_formulas": [{"formula": "BaSn2", "space_group": "P-3m1", "share_of_atoms": 0.6, "formation_energy_eV_per_atom": -0.696, "structure_is_from": "the Materials Project"}, {"formula": "Cu3Ga", "space_group": "P6_3/mmc", "share_of_atoms": 0.4, "formation_energy_eV_per_atom": -0.105, "structure_is_from": "the Materials Project"}], "energy_above_that_mixture_meV_per_atom": 65}, "structure": {"cell": {"a": 4.645, "c": 11.161}, "sites": [["Ba", "2g", 0, 0.5, 0.2458], ["Cu", "1a", 0, 0, 0], ["Cu", "2g", 0, 0.5, 0.6274], ["Ga", "1b", 0.5, 0.5, 0], ["Sn", "1c", 0.5, 0.5, 0.5], ["Sn", "1d", 0, 0, 0.5], ["Sn", "2g", 0, 0.5, 0.8668]], "relaxed_in": "r²SCAN", "before_relaxation": {"source": "a calculated one from the Alexandria database", "space_group": "P-4m2", "cell": {"a": 4.697, "c": 11.237}, "sites": [["Ba", "2g", 0, 0.5, 0.245], ["Cu", "1a", 0, 0, 0], ["Cu", "2g", 0, 0.5, 0.6281], ["Ga", "1b", 0.5, 0.5, 0], ["Sn", "1c", 0.5, 0.5, 0.5], ["Sn", "1d", 0, 0, 0.5], ["Sn", "2g", 0, 0.5, 0.8671]]}}, "notes_on_the_results": {"notes": ["No lower state came from starting with parallel or opposed spins."]}, "run_times": {"relaxation_and_ground_state": ["The learned potential PET-MAD, first guess at the structure, which DFT may not use (10 atoms): 11 s on 4 vCPUs (AMD EPYC).", "r²SCAN single point, 10 runs: from 12 s (10 atoms, 128 k-points, light settings) to 42 s (20 atoms, 64 k-points, spin-polarised, light settings) on 4 vCPUs (AMD EPYC), summing to 4.3 min.", "r²SCAN single point (20 atoms, 64 k-points, spin-polarised, light settings): 19 s on 16 vCPUs (AMD EPYC).", "r²SCAN relaxation, 2 runs (10 atoms, 5 steps): 12 s (192 k-points) and 17 s (384 k-points) on 16 vCPUs (AMD EPYC).", "r²SCAN single point with band energies (10 atoms, 196 k-points, bands at 101 k-points): 20 s on 16 vCPUs (AMD EPYC).", "r²SCAN single point with density of states (10 atoms, 147 k-points, 1,176-point k-mesh for the density of states): 20 s on 16 vCPUs (AMD EPYC).", "r²SCAN+SOC single point with density of states (10 atoms, 147 k-points, 1,176-point k-mesh for the density of states): 60 s on 16 vCPUs (AMD EPYC).", "Together these used 57 vCPU-minutes."]}}